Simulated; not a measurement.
{"formula": "AgAuO2", "space_group": "Pmna", "property": "effective masses", "method": {"name": "r²SCAN without spin–orbit coupling or phonons, as the bare bands' conductivity masses, averaged over each edge's carriers at 300 K", "program": "The DFT code and BoltzTraP2 26.3.1", "known_error": "We have no test on the edges of a gap that may lie between d levels, whose masses depend strongly on the functional."}, "notes": ["A carrier's mass is the harmonic mean over directions.", "The distance to the next band is the least at one k-point, among the states within 0.1 eV of the edge.", "Spin–orbit coupling on its heavy atoms can change the masses markedly.", "Coordinates of k are in the reciprocal axes of the conventional cell.", "The remaining notes are on the crystal's structure and ground state.", "r²SCAN puts Cu's and Ag's filled d levels too high, so such a compound's gap is typically 0.8 to 1.5 eV too narrow, and can close."], "caution": "Some of these results are doubtful; see the notes after them.", "structure": {"cell": {"a": 5.416, "b": 5.383, "c": 4.022}, "sites": [["Ag", "2a", 0, 0, 0], ["Au", "2c", 0.5, 0.5, 0], ["O", "4g", 0.25, 0.2986, 0.25]], "relaxed_in": "r²SCAN", "starting_structure": "a calculated one from the Alexandria database"}, "values": {"electron_mass_mₑ": 0.65, "electron_masses_by_direction_mₑ": {"along a": 0.59, "along c": 0.62, "along b": 0.75}, "electron_density_of_states_mass_mₑ": 0.98, "effective_density_of_conduction_states_at_300_K_per_cm3": 2.4e+19, "conduction_bottom_at": "near k = (0.37, 0.5, 0)", "distance_to_the_next_conduction_band_eV": 0.18, "hole_mass_mₑ": 1.5, "hole_masses_by_direction_mₑ": {"along a": 1.0, "along b": 1.4, "along c": 2.8}, "hole_density_of_states_mass_mₑ": 1.5, "effective_density_of_valence_states_at_300_K_per_cm3": 4.7e+19, "valence_top_at": "Γ", "distance_to_the_next_valence_band_eV": 0.64}, "ground_state": {"method": "r²SCAN", "program": "dft", "energy_above_hull_meV_per_atom": 13, "magnetic_order": "none"}, "notes_on_the_results": {"notes": ["The gap of these bands, 0.44 eV, is well under HSE06's with spin–orbit coupling, 1.59, so their edges may be other states than the real ones, or have other shapes.", "The remaining notes are on the crystal's structure and ground state.", "The crystal lies 13 meV per atom above another structure of this formula, one from the Materials Project in space group P2_1/c."]}, "run_times": {"this_property": ["r²SCAN single point with band energies, 3 runs (8 atoms, 200 k-points): from 8 s (bands at 1 k-point) to 12 s (bands at 90 k-points) on 4 vCPUs (AMD EPYC), summing to 31 s.", "r²SCAN single point with band energies, 4 runs (8 atoms, 200 k-points): from 7 s (bands at 288 k-points) to 9 s (bands at 320 k-points) on 16 vCPUs (AMD EPYC), summing to 31 s.", "BoltzTraP2, band interpolation and Boltzmann transport (8 atoms, 4 bands, 652 irreducible k-points): 32 s on 4 vCPUs (Intel Xeon).", "Together these used 12 vCPU-minutes."]}}